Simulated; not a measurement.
{"formula": "Cs3GaP2", "space_group": "P2_1/c", "property": "spin–orbit splittings at the band edges", "method": {"name": "r²SCAN with spin–orbit coupling", "program": "dft", "known_error": "In our tests on 11 semiconductors with no atom heavier than tellurium, r²SCAN's split-off energies were typically 5% under the measured ones (in Carrier and Wei, arXiv:cond-mat/0403409), while its gaps are usually too narrow, and its spin splittings have had only one test against measurement (Sakano et al., arXiv:1205.3005)."}, "notes": ["The bands, and so the gap, were made self-consistent with spin–orbit coupling, with no atom moved.", "The crystal has an inversion, which with time reversal keeps every level twofold, so no band's spins are split.", "Coordinates of k are in the reciprocal axes of the conventional cell.", "The remaining notes are on the crystal's structure and ground state.", "The gap in r²SCAN+rVV10 is typically 20 to 30% too narrow, by our tests."], "structure": {"cell": {"a": 11.064, "b": 8.621, "c": 18.857, "beta": 99.03}, "sites": [["Cs", "4e", 0.0796, 0.0463, 0.2446], ["Cs", "4e", 0.1549, 0.5213, 0.9686], ["Cs", "4e", 0.2622, 0.0854, 0.9236], ["Cs", "4e", 0.29, 0.1255, 0.6613], ["Cs", "4e", 0.3582, 0.7367, 0.2917], ["Cs", "4e", 0.3787, 0.5699, 0.6127], ["Ga", "4e", 0.047, 0.6188, 0.5555], ["Ga", "4e", 0.4629, 0.0543, 0.4242], ["P", "4e", 0.0428, 0.1535, 0.0648], ["P", "4e", 0.1068, 0.7036, 0.1396], ["P", "4e", 0.4017, 0.1376, 0.3111], ["P", "4e", 0.4933, 0.7986, 0.4697]], "relaxed_in": "r²SCAN+rVV10", "starting_structure": "a measured one from the Crystallography Open Database"}, "values": {"r²SCAN_gap_without_the_coupling_eV": 1.46, "r²SCAN_gap_with_the_coupling_eV": 1.46, "valence_top_at": "zone-boundary point k = (0.5, 0, 0)", "conduction_bottom_at": "Γ", "valence_spin_splitting_meV": 0, "valence_spin_splitting_coefficient_α_eV_Å": 0, "conduction_spin_splitting_meV": 0, "conduction_spin_splitting_coefficient_α_eV_Å": 0}, "ground_state": {"method": "r²SCAN+rVV10", "program": "dft", "energy_above_hull_meV_per_atom": 0, "magnetic_order": "none"}, "notes_on_the_results": {"notes": ["Without the coupling, neither edge is a threefold level that lies clear of the other bands, so no split-off energy is given."]}, "run_times": {"this_property": ["r²SCAN single point, 2 runs (48 atoms): 17 s (9 k-points) and 31 s (24 k-points) on 16 vCPUs (Intel Xeon).", "r²SCAN single point with band energies, 2 runs (48 atoms, 9 k-points): 47 s (bands at 26 k-points) and 56 s (bands at 27 k-points) on 16 vCPUs (Intel Xeon).", "r²SCAN+SOC single point with band energies (48 atoms, 9 k-points, with a search for the band edges over many further k-points): 94 s on 16 vCPUs (Intel Xeon).", "Together these used 65 vCPU-minutes."]}}